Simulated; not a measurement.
{"formula": "Ba2Pd3P", "space_group": "Pmm2", "property": "optical response and colour of a metal", "method": {"name": "r²SCAN", "program": "dft", "known_error": "In our tests on 21 metals, its reflectance near 633 nm missed the measured one by 4 percentage points in the median, but by 19 to 28 in copper, TiN and AuAl₂, and in an earlier test by 38 in VN."}, "notes": ["The spectrum is that of independent particles, without local fields or spin–orbit coupling. The free electrons' damping isn't calculated, but taken as 0.1 eV. The transitions between bands are smeared by 0.1 eV, and their lifetimes, which would smooth peaks and dips, are left out.", "A reflectance is a flat surface's at normal incidence, and the colour is that of its mirror reflection in daylight. They and ε are means over polarisations. The film is free-standing and has that mean ε, and the sunlight is AM1.5G. The sphere is far smaller than the wavelength, and a value for a range is a mean over photon energy. The dip is the lowest clear local minimum from 390 to 750 nm, and its place is only rough.", "The lowest plasmon is taken as the first energy at which ε₁ rises through zero with an ε₂ under 2, or under 5 if that zero is sharp. The strongest peak of energy loss can lie far higher. Over 8 eV ε₁ often grazes zero, so the plasmon can be many eV wide, and another zero could have counted. Its energy hasn't been tested against measurement."], "values": {"unscreened_plasma_energy_of_free_electrons_eV": 3.14, "least_unscreened_plasma_energy_over_polarisations_eV": 1.1, "polarisation_of_plasmon_and_onset": "along a", "lowest_plasmon_eV": 9.5, "interband_onset_eV": null, "reflectance_percent": {"450 nm": 43, "550 nm": 47, "633 nm": 43, "650 nm": 42}, "permittivity_at_633_nm": {"ε1": 4.9, "ε2": 11}, "dip_in_reflectance": {"wavelength_nm": 660, "reflectance_percent": 42}, "interband_ε2": {"0.5 eV": 29, "0.75 eV": 21, "1 eV": 21, "1.25 eV": 17, "1.5 eV": 11, "2 eV": 11, "3 eV": 9.1, "5 eV": 4.3}, "colour_CIELAB": {"L*": 73, "a*": -2, "b*": 3, "C*": 3}, "sunlight_absorbed_by_an_opaque_piece_percent": 52, "daylight_through_a_10_nm_film_percent": 38, "width_of_hyperbolic_range_eV": 0.0, "absorption_of_a_small_sphere_in_water_um2_per_um3": {"400 to 700 nm": 20, "700 to 1350 nm": 6.4}, "mean_interband_ε2_from_800_to_2500_nm": 19}, "structure": {"cell": {"a": 4.249, "b": 4.632, "c": 7.714}, "sites": [["Ba", "1a", 0, 0, 0], ["Ba", "1c", 0.5, 0, 0.4961], ["Pd", "1b", 0, 0.5, 0.3382], ["Pd", "1b", 0, 0.5, 0.6849], ["Pd", "1d", 0.5, 0.5, 0.1229], ["P", "1d", 0.5, 0.5, 0.8185]], "relaxed_in": "r²SCAN", "starting_structure": "a calculated one from the Alexandria database"}, "ground_state": {"method": "r²SCAN", "program": "dft", "energy_above_hull_meV_per_atom": 95, "magnetic_order": "none"}, "notes_on_the_results": {"notes": ["The free electrons' plasma energy is 3.14 eV (3.9 along a, 1.1 along b and 3.6 along c). The plasmon is given for light polarised along a, where the crystal conducts best. That polarisation's ε₁ first rises through zero at 1.86 eV, but with an ε₂ of 11 that is too damped to count as a plasmon. The lowest zero that is sharp, or has little loss, is the plasmon at 9.50 eV.", "Up to 8 eV, the mean ε₂ of the transitions between bands has a local peak of 12 at 2.1 eV. For light polarised along a, the ε₂ of the transitions between bands is already over 1 at 0.3 eV, the lowest energy that is looked at, so no onset is given. A clear window, in which it stays under 1 just above the plasmon, is looked for only where the plasmon lies under 5 eV.", "At 633 nm, by axis, ε is 0.18 + 12i along a, 15 + 6.5i along b and −0.08 + 13i along c. Depending on the polarisation, it reflects 45% along a, 37% along b and 47% along c, a contrast of 10 points.", "The absorption of a small sphere of it in water has no strong, clear peak between 0.5 and 5 eV, but rises to 78 μm² per μm³ by 5 eV. The sphere's plasmon needs ε₁ near −3.5 and a small ε₂.", "From 2.01 eV to 4.15 eV, ε₁ is negative for one polarisation and positive for another, and that is the widest of several such stretches. But to count as hyperbolic it has to be larger in size than ε₂ in both, and no such range is 0.05 eV wide. Within that stretch it comes nearest at 2.28 eV, where ε is −1.6 + 10i along a, 13 + 11i along b and −4.3 + 11i along c."]}, "run_times": {"this_property": ["r²SCAN single point with independent-particle optics (6 atoms, 392 k-points, 196-point k-mesh for the optics, 108 bands, k·p interpolation between the k-points): 98 s on 4 vCPUs (Intel Xeon)."]}}